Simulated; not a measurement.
{"formula": "BeCdSi2P4", "space_group": "I-4", "property": "point defect", "of": {"defect": "Cd vacancy"}, "method": {"name": "HSE06 supercell at one k-point, with the atoms held where r²SCAN left them after a search in PBEsol, and corrected for its size", "program": "VASP 6.6.1, with our DFT code for the band gap and the permittivities, and pydefect 0.10.1 for the correction", "known_error": "This sort of defect wasn't checked systematically, but donors' levels deeper than 0.1 eV were 0.3 eV from measured ones on average, and anion vacancies' 0.5 eV; it binds localised holes less deeply than our study in r²SCAN, by up to 2 eV in the widest gaps."}, "notes": ["Charges from +2 to −2 were calculated, in a supercell of 48 atoms whose images lie 10.0 Å apart. There, at one mean-value k-point, away from Γ, VASP relaxed 24 defect structures with PBEsol, and then, with r²SCAN, the best at each charge that the defect held. A relaxation stops, often at its first step in the second functional, once it is predicted to gain under 4 meV more in the first or 8 meV in the second, and that gain is counted. One that runs out of steps may have up to 50 meV left. The size correction (after Kumagai and Oba) uses a static permittivity of 11.1 to 11.3 by axis.", "At a charge of 0 or above, the vacancy's holes can bond the anions around it in many ways. So further starting structures brought those anions together, or moved one towards the empty site. The most promising new structures, if any, were also relaxed in r²SCAN, and count where it finds them clearly lower. A still lower one isn't ruled out.", "The remaining notes are on the crystal's structure and ground state.", "The gap in r²SCAN is typically 20 to 30% too narrow, by our tests."], "caution": "Some of these results are doubtful; see the notes after them.", "structure": {"cell": {"a": 5.376, "c": 10.466}, "sites": [["Be", "2a", 0, 0, 0], ["Cd", "2c", 0, 0.5, 0.25], ["Si", "2b", 0, 0, 0.5], ["Si", "2d", 0, 0.5, 0.75], ["P", "8g", 0.2257, 0.2668, 0.8856]], "relaxed_in": "r²SCAN", "starting_structure": "a calculated one from the Open Quantum Materials Database"}, "values": {"host_band_gap_eV": 2.06, "stable_charges": null, "transition_levels": [{"charges": "+2/-1", "above_valence_band_eV": null, "below_conduction_band_eV": null}, {"charges": "-1/-2", "above_valence_band_eV": 0.86, "below_conduction_band_eV": 1.2}]}, "ground_state": {"method": "r²SCAN", "program": "our DFT code", "energy_above_hull_meV_per_atom": 48, "magnetic_order": "none"}, "notes_on_the_results": {"notes": ["VASP then ran HSE06 on four of the defect's structures and on the perfect cell, with the atoms held. Those are the states that were stable in r²SCAN or might become so, and the hybrid hasn't tested any other charge. The valence-band top is the perfect cell's highest level, moved by r²SCAN's step from its k-point to the true top, and the gap of 2.1 eV is HSE06's by our DFT code.", "As the Fermi level rises through the gap, the defect's charge seems to go from +2 to −1, then −2. (+2/−1) isn't settled: at a charge of 0, a further hole may well be held like the one before it, but this method can't show by how much. Whatever that state's energy, the charges +1 and −1 cross 0.36 eV above the valence-band top and 1.70 eV below the conduction-band bottom, so the acceptor level is at least that deep. The charge of +2 may not be stable at all, since the state at a charge of 0 may lie lower. (−1/−2) lies 0.86 eV above the valence-band top and 1.20 eV below the conduction-band bottom.", "Counting from the valence-band top, the study from r²SCAN's energies, in the same gap, has (+2/−1) unsettled at 0.45 eV; (−1/−2) at 0.91 eV. That study's energy at a charge of −1 isn't plain r²SCAN's, whose self-interaction tends to spread a carrier. The trapped hole's energy is taken from its orbital, as calculated in the same structure without that carrier. Not all of that study's levels are settled.", "At a charge of −2, its 4 nearest P (at first 2.50 Å away) move about 0.25 Å inwards. At a charge of −1, with one unpaired electron and 55% of the atoms' spin on one P, its 4 nearest P (at first 2.50 Å away) move about 0.2 Å inwards. At a charge of +2, one P atom nearby moves 2.5 Å, into the empty site, and then has 3 P at 2.27 to 2.32 Å.", "At a charge of −1 a carrier has a wide orbital, which in so small a cell gains up to 0.14 eV too much by exchange with itself, so it may be bound that much less. With self-interaction taken out, the study in r²SCAN traps a hole 0.91 eV from the valence-band top, at a charge of −1. Methods can differ by half an eV or more on such a carrier, even on one structure.", "These further numbers aren't settled. By HSE06's own states, at +2, +1, −1 and −2, (+2/−1) lies 0.48 eV above the valence-band top. The energy of so spread a hole depends on the cell. At its one k-point, the perfect crystal's highest filled level lies 0.12 eV below the valence-band top, and the hole gains up to 0.14 eV by exchange with itself.", "At a charge of +2 it has in effect become P on Cd's site beside a vacancy of P. No barrier to that change was calculated, so a plain vacancy may persist, with other levels. Only the nearest neighbours are listed, so longer bonds may be left out."]}, "run_times": {"this_property": ["Our DFT code, r²SCAN single point (8 atoms, 75 k-points): 6 s on 4 vCPUs (Intel Xeon Platinum 8488C).", "Our DFT code, HSE06 single point with band energies (8 atoms, 75 k-points, bands at 3 k-points): 46 s on 16 vCPUs (AMD EPYC).", "Our DFT code, r²SCAN single point with band energies (8 atoms, 128 k-points, bands at 4 k-points): 6 s on 4 vCPUs (AMD EPYC).", "Our DFT code, r²SCAN DFPT Γ-point phonons, permittivity and Born charges with their ground state (8 atoms, 5×5×5 k-mesh, further k-points of its own for the field's response): 25 s on 16 vCPUs (AMD EPYC).", "pydefect, finite-size charge corrections, 35 runs: 2 to 3 s each on 4 vCPUs (AMD EPYC), summing to 80 s.", "Its runs, timed or not, include those on the perfect crystal, and the semilocal search for the defect's structures."]}}